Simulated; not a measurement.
{"formula": "IrPdSn2", "space_group": "Pmc2_1", "property": "electric field gradients and quadrupole couplings", "method": {"name": "r²SCAN", "program": "our DFT code", "known_error": "These runs use's own PAW data, which differ from the ground state's."}, "notes": ["The gradients are for atoms at rest. Vzz is the tensor's principal value of largest size. A coupling is the size of eQVzz/h, for the isotope's tabulated quadrupole moment Q (Stone, IAEA, INDC(NDS)-0833, 2021). A site's number counts its element's sites in the structure's order.", "Spin–orbit coupling is left out, which can move the gradients at and beside Ir and Sn. In our tests it moved some heavy elements' by next to nothing, and Bi's in Bi₂Se₃ by over half."], "caution": "Some of these results are doubtful; see the notes after them.", "values": {"sites": {"Ir": {"Vzz_1e21_V_per_m2": -17.0, "asymmetry": 0.34, "Vzz_axis": "along c (towards a neighbouring Ir)", "isotope": "191Ir", "quadrupole_coupling_size_MHz": 335, "highest_NQR_line_MHz": 170}, "Pd": {"Vzz_1e21_V_per_m2": -6.93, "asymmetry": 0.36, "isotope": "105Pd", "quadrupole_coupling_size_MHz": 111, "highest_NQR_line_MHz": 32.4}, "Sn1": {"Vzz_1e21_V_per_m2": -8.47, "asymmetry": 0.32}, "Sn2": {"Vzz_1e21_V_per_m2": 14.3, "asymmetry": 0.23}}}, "structure": {"cell": {"a": 4.005, "b": 6.708, "c": 5.771}, "sites": [["Ir", "2a", 0, 0.0314, 0], ["Pd", "2b", 0.5, 0.4595, 0.0122], ["Sn", "2a", 0, 0.3327, 0.3002], ["Sn", "2b", 0.5, 0.1554, 0.7147]], "relaxed_in": "r²SCAN", "starting_structure": "a guess, made by putting other elements into another crystal's structure, and relaxing or resizing it with learned potentials"}, "ground_state": {"method": "r²SCAN", "program": "our DFT code", "energy_above_hull_meV_per_atom": 0, "magnetic_order": "none"}, "notes_on_the_results": {"notes": ["By Löwdin's projections in our DFT code, Ir's d orbitals hold 8.22 electrons, and dxy + dx²−y² − (dxz + dyz)/2 − dz² is +0.14, with z along the axis of Vzz. These counts move charge from anions to cations, so they compare only between sites with like neighbours, and to about 0.03 electron. A positive imbalance makes Vzz more positive, but uneven p orbitals, which aren't counted, often outweigh it.", "The gradient at Pd is what is left of large parts that cancel. In our repeats of gradients over 0.3 × 10²¹ V/m² that passed our other checks, our DFT code's and VASP's sizes differed by over a quarter at 3 of 36 sites of Pd.", "The gradient at Ir is less sure than the known error says.", "At Pd, Sn1 and Sn2, a coarser mesh of k-points may change the gradient by up to a quarter, or by 0.04 × 10²¹ V/m² where it is small."]}, "run_times": {"this_property": ["Our DFT code, r²SCAN single point with electric field gradients (8 atoms, 2,520 k-points): 1.8 min on 4 vCPUs (Intel Xeon).", "Our DFT code, r²SCAN single point with electric field gradients on a coarser k-mesh as a check (8 atoms, 1,232 k-points): 2.2 min on 4 vCPUs (Intel Xeon).", "Our DFT code, r²SCAN single point (8 atoms, 540 k-points): 46 s on 4 vCPUs (AMD EPYC).", "Together these used 19 vCPU-minutes."]}}